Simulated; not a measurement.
{"title": "Selective deposition: binding and first reactions of PhCOOH [benzoic acid] on amorphous Si₃N₄ with 4.3 NH₂ and 4.3 NH per nm²", "notation": "A star marks what is bound to the surface.", "series": [{"series": "Selective deposition: PhCOOH [benzoic acid] on each surface", "what_changes": "the surface"}, {"series": "Selective deposition: each inhibitor on amorphous Si₃N₄ with 4.3 NH₂ and 4.3 NH per nm²", "what_changes": "the inhibitor"}], "method": {"slab": "The slab was cut from a glass that learned NEP potentials quenched from the melt, and that r²SCAN+rVV10 relaxed to zero stress. Its lower part is held, and the cut bonds there are capped with H. The learned PET-MAD-S 1.6 annealed both the glass and the slab's top, and r²SCAN+rVV10 then chose among several forms. For this record DFT relaxed all but the 39 held atoms of the slab's 105 (Si₃₁N₄₆H₂₈), in a periodic cell of 10.73 by 10.87 Å at 87° (1.16 nm²) that is 30 Å high.", "dft": "Plane-wave PAW DFT, with a cutoff of 540 eV (around which the plane waves fade out), the Γ point alone, Gaussian smearing of 0.01 eV and a dipole correction. Each gas is one molecule in a box, at the same cutoff. Structures were converged on r²SCAN+rVV10's own forces, to 0.03 eV/Å unless a doubt says otherwise, by our optimiser, in which a learned potential only chooses the next point. Each energy is then a single point with a search for lower electronic states, magnetic ones included. The values in HSE06-D3(BJ), optB88-vdW, rev-vdW-DF2 and ωB97M-V are such single points on r²SCAN+rVV10's structures, and not those methods' own minima or saddles.", "search_for_poses": "Poses of the whole molecule were proposed by the learned potential PET-MAD-S 1.6.0 and another learned potential, from 240 starts and by brief heating. DFT relaxed 6 of the lowest. The bound state is the lowest that stayed whole, of those and of the reactions' own starts, and a lower one may exist.", "search_for_reactions": "The sorts of reaction were chosen by rule, from the molecule's groups and the face's sites. Each was searched with the potential PET-MAD (PET-MAD-S 1.6, learned from r²SCAN without spin), with D3(BJ) added, from many docked starts at a few sites of each kind and from the lowest poses, by climbing from half-made bonds and by driving them. A second search with a learned potential proposed further paths. DFT followed the likeliest paths of the likeliest sorts, going by their tops and by how firmly their products are held. A product is its own path's, and a lower one may lie at another site. A saddle has a negative curvature in DFT, and was followed down on both sides. No barrier was searched for between the gas, the bound state and a path's own start. A lower path, or another reaction altogether, may exist.", "warnings": "The optimiser's points go through the program's interface for dynamics, which can warn of a trajectory's energy whenever the search jumps to an unrelated structure. A real change of electronic state at a given structure shows against its single point, and is then listed as a doubt.", "states": "All of these are r²SCAN+rVV10's, unless a key names another method. An atom's number is its place in the cell, and a bonded neighbour is any atom within about 1.3 times the sum of the covalent radii, which at a saddle can be a mere contact. Energies count from the surface before the step, with any arriving gas far away. An imaginary wavenumber is from DFT's curvature along a direction that the optimiser's model gave, so its size is a lower limit. A slab's gap and edges are those of the whole thin slab at its k-points, surface states and underside included, so they aren't the material's own. Where a molecule has no bound empty level, its LUMO is a state of its box. The dipole is the whole cell's, and is positive where its positive end is on top. Lists of vibrations hold the other atoms still, and so can give a smaller imaginary one. Positions are those of the molecule and the atoms that hold it, with the vacuum along +z."}, "known_errors": ["This method's transition states missed our check against measurements: r²SCAN+rVV10 put 18 of 19, mostly of small molecules on silicon and metals, lower against the gas than experiments do, and was off by 0.38 eV on average (76% of their mean size, or 3.7 decades in a rate at 250 °C), and rev-vdW-DF2 by 0.30 eV (59%). A second check judged r²SCAN+rVV10's mean errors by pass marks that we fixed beforehand. Its measurements are mostly of small molecules, and its desorptions mostly of weakly bound ones, near 200 K. The 55 free-energy barriers to desorption from metals were 22% off, mostly too high, which passes, but is no better than guessing one value for all (rev-vdW-DF2 was 30% off, mostly too low, and misses). Without Au and Ag r²SCAN+rVV10's error is 32%, which would miss. The 31 on bare oxides and graphite were 18% off, which passes (rev-vdW-DF2 was 29% off, and misses). The 20 prefactors of desorption were 1.5 decades off, mostly too high, which only just passes, but is no better than guessing one value for all. The 16 free-energy barriers to a first reaction on metals were 26% off, mostly too low, which misses (rev-vdW-DF2 was 26% off, mostly too low, and misses). The 14 free-energy barriers to a layer's decomposition on metals were 51% off, mostly too high, which misses, and is no better than guessing one value for all (rev-vdW-DF2 was 50% off, and misses). The worst was four times too high, in a perfect layer that left its fragments no free site, and 3 more layers gave no value. The 10 chances that a precursor reacts at a collision were 4.2 decades off, too high in 8, which misses, and is no better than guessing one value for all (rev-vdW-DF2 was 4.0 decades off, too high in 8, and misses). About half of those references are our estimates from the dose that saturates a face, whereas the calculation is for its best site. The 12 chances that H₂ or CH₄ reacts at a collision with a metal were 1.6 decades off, too high in 12, which passes (rev-vdW-DF2 was 1.0 decades off, too high in 10, and passes). The 43 full layers' densities were 27% off, which misses. On metals the outcome was right for 42 of 43 molecules that react on heating, and 18 of 27 that leave whole, which misses. Another 5 of its slowest cases hadn't ended. No rate was checked for a precursor of Mo, Ru or Hf, on a native oxide, or for any precursor on a layer.", "In r²SCAN+rVV10, 39 bound states moved by 0.02 eV on average (1% of the binding), and by 0.2 eV at most. The tops of 34 fastest reactions moved by 0.11 eV (11% of the barrier): four were lower by 0.1 to 0.5 eV, and three were higher, the worst by 0.8 and 1.2 eV. Once a slower reaction's top fell by 0.5 eV, which made it the fastest. Both searches share their potentials and their rules for sites, so they can miss the same path.", "Outside the rates, energies are electronic ones, extrapolated to no smearing, with no zero-point, thermal or entropy terms and no spin–orbit coupling. They hold for this slab and coverage, and the slab's size wasn't varied for this case.", "The face is one ideal slab, without steps, defects or impurities other than any that its description names, and it carries one such molecule in each cell.", "These are calculated steps on ideal slabs, and no forecast of whether or where a film grows, even where the methods agree. A rule that we built on such steps called 22 of 50 published cases of selective deposition rightly (44%), where always saying “no selectivity” gets 25.", "The Si₃N₄ slab isn't in its lowest form. The values here count from the slab as it was prepared, unless they say otherwise."], "doubts": ["This is one patch of 1.2 nm² of one glass, whose sites differ from each other and from other patches'. Its top has tetrahedra that share an edge, which may be unusually reactive."], "binding": {"value": {"quantity": "adsorption energy, which is negative where it binds. With its sign turned it's the barrier to desorption, if none lies in the way of adsorption", "eV": {"r²SCAN+rVV10": -1.18, "HSE06-D3(BJ)": -1.24, "optB88-vdW": -1.27, "rev-vdW-DF2": -1.09, "ωB97M-V": -1.13}, "agreement": "The slab's 5 methods with dispersion agree on the sign, and span 0.18 eV, or 15% of r²SCAN+rVV10's value."}, "relaxed_poses_above_the_lowest_in_r²SCAN+rVV10_eV": "0.00 (it reacted), 0.22, 0.22, 0.22, 0.29, 0.46. These are the relaxations' own energies, before any search for a lower magnetic state.", "held_by": "1 hydrogen bond between its H and the face's N and 2 hydrogen bonds between its O and the face's H", "shortest_distances_Å": {"its H to the face's N": 1.52, "its O to the face's H": 1.91}, "its_most_stretched_bond": "O–H, by 11%", "states": {"the surface alone": {"bonded_neighbours_Å": {"N72": "H90 1.01, Si69 1.74, Si59 1.75", "H102": "N100 1.01"}, "bader_charges_e": {"N72": -1.96, "H102": 0.38}, "gap_eV": {"r²SCAN+rVV10": 3.77, "HSE06-D3(BJ)": 4.4}, "band_edges_from_the_vacuum_eV": {"r²SCAN+rVV10": {"highest_filled": -4.53, "lowest_empty": -0.76}, "HSE06-D3(BJ)": {"highest_filled": -5.15, "lowest_empty": -0.75}}, "dipole_e_Å": 0.48}, "the free molecule": {"bonded_neighbours_Å": {"O106": "C107 1.21", "H115": "O108 0.97"}, "bader_charges_e": {"O106": -1.22, "H115": 0.6}, "homo_lumo_gap_eV": {"r²SCAN+rVV10": 4.55, "HSE06-D3(BJ)": 5.33}}, "the bound molecule": {"bonded_neighbours_Å": {"N72": "H90 1.02, Si69 1.78, Si59 1.80", "H102": "N100 1.02", "O106": "C107 1.22", "H115": "O108 1.07"}, "bader_charges_e": {"N72": -1.91, "H102": 0.45, "O106": -1.25, "H115": 0.62, "sum over the atoms from the gas": -0.1}, "gap_eV": {"r²SCAN+rVV10": 2.66, "HSE06-D3(BJ)": 3.64}, "dipole_e_Å": 0.29}}, "vibrations": {"method": "r²SCAN+rVV10, harmonic, with imaginary wavenumbers written as negative", "moving_atoms": "C7H9NO2", "zero_point_energy_less_the_reactants_eV": 0.0, "wavenumbers_per_cm": [3492, 3379, 3314, 3187, 3181, 3173, 3165, 3152, 1948, 1673, 1634, 1615, 1521, 1509, 1476, 1371, 1341, 1318, 1216, 1210, 1198, 1197, 1183, 1147, 1101, 1048, 1021, 1020, 1015, 999, 956, 869, 841, 825, 816, 744, 725, 712, 709, 679, 668, 629, 541, 526, 431, 413, 412, 364, 244, 181, 137, 115, 91, 73, 58, 46, 33]}, "positions_Å": "Si59 10.03 -2.29 12.39; Si69 12.28 -1.49 12.82; N72 11.00 -2.12 13.89; H90 11.15 -2.98 14.41; N100 6.40 -3.25 14.02; H102 6.99 -3.03 14.83; O106 8.39 -2.15 15.79; C107 8.66 -0.96 15.86; O108 9.82 -0.46 15.49; C109 7.68 0.05 16.36; C110 6.33 -0.28 16.37; C111 5.38 0.66 16.78; C112 5.79 1.91 17.21; C113 7.14 2.25 17.21; C114 8.09 1.32 16.78; H115 10.35 -1.17 14.89; H116 6.03 -1.27 16.05; H117 4.33 0.40 16.76; H118 5.06 2.64 17.54; H119 7.46 3.23 17.54; H120 9.14 1.58 16.77"}, "reactions": [{"sort": "condensation of its O–H with the face's N–H group", "equation": "NH₂* + PhCOOH → C₇H₅O₂* + NH₃", "reacting_bonds": {"where_the_path's_search_began": "in place of an NH₂ bonded to one Si", "bonds_to_form": ["H115–N103", "Si71–O108"], "bonds_to_break": ["O108–H115"], "bonds_free_to_break_or_stay": ["Si71–N103"]}, "outcome": "Two saddles were found on the path. The energy with all the products on the surface is that of intermediate 2, which lies below the path's end.", "values": [{"quantity": "barrier, from the bound molecule to the highest saddle", "eV": {"r²SCAN+rVV10": 0.9, "HSE06-D3(BJ)": 0.94, "optB88-vdW": 0.86, "rev-vdW-DF2": 0.88, "ωB97M-V": 0.82}, "agreement": "The slab's 5 methods with dispersion span 0.12 eV, or 13% of r²SCAN+rVV10's value."}, {"quantity": "energy of the highest saddle, from the reactants apart", "eV": {"r²SCAN+rVV10": -0.27, "HSE06-D3(BJ)": -0.29, "optB88-vdW": -0.41, "rev-vdW-DF2": -0.21, "ωB97M-V": -0.31}, "agreement": "The slab's 5 methods with dispersion agree on the sign, and span 0.20 eV, or 74% of r²SCAN+rVV10's value."}, {"quantity": "reaction energy with all the products on the surface, from the reactants apart", "eV": {"r²SCAN+rVV10": -1.27, "HSE06-D3(BJ)": -1.28, "optB88-vdW": -1.31, "rev-vdW-DF2": -1.17, "ωB97M-V": -1.26}, "agreement": "The slab's 5 methods with dispersion agree on the sign, and span 0.14 eV, or 11% of r²SCAN+rVV10's value."}, {"quantity": "reaction energy with the by-product in the gas, from the reactants apart", "eV": {"r²SCAN+rVV10": -0.68, "HSE06-D3(BJ)": -0.7, "optB88-vdW": -0.74, "rev-vdW-DF2": -0.63, "ωB97M-V": -0.72}, "agreement": "The slab's 5 methods with dispersion agree on the sign, and span 0.11 eV, or 16% of r²SCAN+rVV10's value."}, {"quantity": "desorption energy of the by-product, which includes the surface's relaxation afterwards, with no barrier searched for", "eV": {"r²SCAN+rVV10": 0.59, "HSE06-D3(BJ)": 0.58, "optB88-vdW": 0.57, "rev-vdW-DF2": 0.54, "ωB97M-V": 0.54}, "agreement": "The slab's 5 methods with dispersion agree on the sign, and span 0.05 eV, or 8% of r²SCAN+rVV10's value."}], "notes": ["Where two minima follow each other on the path, the saddle between them wasn't located. They can differ in conformation or in bonding."], "states": [{"state": "the path's start", "is": "a minimum", "energy_eV": -1.05, "lengths_Å": {"H115–N103": 1.62, "Si71–O108": 3.57, "O108–H115": 1.04, "Si71–N103": 1.76}, "bonded_neighbours_Å": {"Si71": "N66 1.73, N103 1.76, N70 1.77, N58 1.80", "N103": "H105 1.01, H104 1.02, Si71 1.76", "O108": "H115 1.04, C107 1.31", "H115": "O108 1.04"}, "bader_charges_e": {"Si71": 3.18, "N103": -1.52, "O108": -1.23, "H115": 0.63, "sum over the atoms from the gas": -0.08}, "gap_eV": {"r²SCAN+rVV10": 2.68, "HSE06-D3(BJ)": 3.65}, "dipole_e_Å": 0.28}, {"state": "saddle 1", "is": "a saddle", "energy_eV": -0.31, "lengths_Å": {"H115–N103": 1.02, "Si71–O108": 2.29, "O108–H115": 1.91, "Si71–N103": 1.86}, "angles_deg": {"O108–H115–N103": 109, "Si71–N103–H115": 110, "H115–O108–Si71": 69, "N103–Si71–O108": 71}, "imaginary_wavenumber_per_cm": 123, "bonded_neighbours_Å": {"Si71": "N66 1.74, N70 1.76, N103 1.86, N58 1.87", "N103": "H115 1.02, H105 1.03, H104 1.04, Si71 1.86", "O108": "C107 1.27", "H115": "N103 1.02"}, "bader_charges_e": {"Si71": 3.16, "N103": -1.41, "O108": -1.32, "H115": 0.46}, "gap_eV": {"r²SCAN+rVV10": 3.26, "HSE06-D3(BJ)": 4.24}, "dipole_e_Å": 0.16}, {"state": "intermediate 1", "is": "a minimum", "energy_eV": -0.48, "lengths_Å": {"H115–N103": 1.01, "Si71–O108": 1.8, "O108–H115": 2.18, "Si71–N103": 1.98}}, {"state": "saddle 2", "is": "a saddle", "energy_eV": -0.27, "lengths_Å": {"H115–N103": 1.01, "Si71–O108": 1.71, "O108–H115": 2.55, "Si71–N103": 2.61}, "angles_deg": {"O108–H115–N103": 82, "Si71–N103–H115": 113, "H115–O108–Si71": 93, "N103–Si71–O108": 71}, "imaginary_wavenumber_per_cm": 126, "bonded_neighbours_Å": {"Si71": "O108 1.71, N66 1.77, N70 1.78, N58 1.82", "N103": "H115 1.01, H104 1.02, H105 1.02", "O108": "C107 1.34, Si71 1.71", "H115": "N103 1.01"}, "bader_charges_e": {"Si71": 3.18, "N103": -1.15, "O108": -1.41, "H115": 0.35}, "gap_eV": {"r²SCAN+rVV10": 2.57, "HSE06-D3(BJ)": 3.57}, "dipole_e_Å": 0.35}, {"state": "intermediate 2", "is": "a minimum", "energy_eV": -1.27, "lengths_Å": {"H115–N103": 1.01, "Si71–O108": 1.68, "O108–H115": 4.26, "Si71–N103": 4.78}, "bonded_neighbours_Å": {"Si71": "O108 1.68, N66 1.72, N70 1.76, N58 1.78", "N103": "H115 1.01, H104 1.02, H105 1.02", "O108": "C107 1.34, Si71 1.68", "H115": "N103 1.01"}, "bader_charges_e": {"Si71": 3.21, "N103": -1.13, "O108": -1.42, "H115": 0.35}, "gap_eV": {"r²SCAN+rVV10": 2.69, "HSE06-D3(BJ)": 3.68}, "dipole_e_Å": 0.39}, {"state": "the path's end", "is": "a minimum", "energy_eV": -1.01, "lengths_Å": {"H115–N103": 1.01, "Si71–O108": 1.68, "O108–H115": 3.17, "Si71–N103": 4.33}, "bonded_neighbours_Å": {"Si71": "O108 1.68, N66 1.72, N70 1.77, N58 1.78", "N103": "H104 1.01, H115 1.01, H105 1.02", "O108": "C107 1.35, Si71 1.68", "H115": "N103 1.01"}, "bader_charges_e": {"Si71": 3.21, "N103": -1.08, "O108": -1.42, "H115": 0.36}, "gap_eV": {"r²SCAN+rVV10": 2.59, "HSE06-D3(BJ)": 3.59}, "dipole_e_Å": 0.48}, {"state": "the surface after the step", "is": "a minimum", "lengths_Å": {"Si71–O108": 1.67}, "bonded_neighbours_Å": {"Si71": "O108 1.67, N66 1.72, N70 1.77, N58 1.78", "O108": "C107 1.35, Si71 1.67"}, "bader_charges_e": {"Si71": 3.21, "O108": -1.43}, "gap_eV": {"r²SCAN+rVV10": 2.64, "HSE06-D3(BJ)": 3.63}, "band_edges_from_the_vacuum_eV": {"r²SCAN+rVV10": {"highest_filled": -4.64, "lowest_empty": -2.0}, "HSE06-D3(BJ)": {"highest_filled": -5.27, "lowest_empty": -1.64}}, "dipole_e_Å": 0.42}, {"state": "the leaving gas", "is": "a molecule of NH₃", "lengths_Å": {"H115–N103": 1.01}, "bonded_neighbours_Å": {"N103": "H115 1.01, H104 1.01, H105 1.01", "H115": "N103 1.01"}, "bader_charges_e": {"N103": -1.05, "H115": 0.35}, "homo_lumo_gap_eV": {"r²SCAN+rVV10": 6.23, "HSE06-D3(BJ)": 6.76}}, {"state": "the products together on the surface", "bonded_neighbours_Å": {"Si71": "O108 1.68, N66 1.72, N70 1.76, N58 1.78", "N103": "H115 1.01, H104 1.02, H105 1.02", "O108": "C107 1.34, Si71 1.68", "H115": "N103 1.01"}, "bader_charges_e": {"Si71": 3.21, "N103": -1.13, "O108": -1.42, "H115": 0.35}, "gap_eV": {"r²SCAN+rVV10": 2.69, "HSE06-D3(BJ)": 3.69}, "dipole_e_Å": 0.39}], "vibrations_at_its_top": {"method": "r²SCAN+rVV10, harmonic, with imaginary wavenumbers written as negative", "moving_atoms": "C7H10N2O2Si", "zero_point_energy_less_the_reactants_eV": 0.03, "wavenumbers_per_cm": [3580, 3559, 3487, 3365, 3352, 3225, 3192, 3176, 3165, 3152, 1693, 1690, 1633, 1617, 1614, 1517, 1477, 1373, 1335, 1269, 1204, 1191, 1180, 1115, 1094, 1054, 1046, 1022, 1012, 996, 995, 958, 862, 857, 828, 750, 740, 709, 700, 659, 643, 631, 623, 590, 551, 525, 497, 486, 467, 438, 419, 400, 386, 335, 292, 280, 230, 203, 164, 153, 107, 78, 67, 45, 21, -98]}, "positions_Å": {"saddle 2": "N58 -0.24 1.40 12.29; N66 2.18 2.67 12.53; N70 2.32 -0.06 13.33; Si71 1.27 1.38 13.32; N103 -0.58 0.31 14.82; H104 -1.44 0.42 14.29; H105 -0.41 -0.69 14.93; O106 3.21 3.24 15.44; C107 2.64 2.17 15.49; O108 1.44 1.95 14.93; C109 3.23 1.01 16.23; C110 4.52 1.13 16.73; C111 5.13 0.06 17.36; C112 4.45 -1.14 17.51; C113 3.14 -1.26 17.04; C114 2.54 -0.19 16.39; H115 -0.67 0.76 15.72; H116 5.04 2.08 16.60; H117 6.14 0.16 17.74; H118 4.92 -1.98 18.01; H119 2.61 -2.19 17.16; H120 1.54 -0.29 15.98", "the surface after the step": "N58 -0.24 1.35 12.26; N66 2.21 2.69 12.56; N70 2.35 -0.02 13.31; Si71 1.28 1.38 13.18; O106 2.58 2.51 15.79; C107 1.61 1.79 15.80; O108 0.78 1.65 14.75; C109 1.19 0.99 16.98; C110 1.85 1.19 18.19; C111 1.51 0.43 19.30; C112 0.52 -0.54 19.20; C113 -0.13 -0.75 17.99; C114 0.20 0.01 16.87; H116 2.63 1.94 18.24; H117 2.02 0.59 20.24; H118 0.25 -1.14 20.06; H119 -0.90 -1.51 17.91; H120 -0.28 -0.16 15.92"}}, {"sort": "a reaction in which its O–H bond parts", "equation": "PhCOOH → C₇H₅O₂* + H*", "reacting_bonds": {"where_the_path's_search_began": "as in a pose that reacted while it was relaxed", "bonds_to_form": ["O106–Si69", "H115–N70"], "bonds_to_break": ["O108–H115"]}, "outcome": "No barrier was found along this path. DFT followed it downhill to the reacted state. It starts 0.35 eV below the reactants apart, with the gas's nearest atom 2.7 Å from one of the surface's.", "values": [{"quantity": "reaction energy with all the products on the surface, from the reactants apart", "eV": {"r²SCAN+rVV10": -1.39, "HSE06-D3(BJ)": -1.4, "optB88-vdW": -1.44, "rev-vdW-DF2": -1.26, "ωB97M-V": -1.37}, "agreement": "The slab's 5 methods with dispersion agree on the sign, and span 0.18 eV, or 13% of r²SCAN+rVV10's value."}], "states": [{"state": "the path's end", "is": "a minimum", "energy_eV": -1.39, "lengths_Å": {"O106–Si69": 1.83, "H115–N70": 1.04, "O108–H115": 1.76}, "bonded_neighbours_Å": {"Si69": "N72 1.74, N57 1.79, N70 1.86, N50 1.88, O106 1.83, Si59 2.48", "N70": "H115 1.04, Si71 1.85, Si69 1.86, Si60 1.86", "O106": "C107 1.29, Si69 1.83", "O108": "C107 1.24", "H115": "N70 1.04"}, "bader_charges_e": {"Si69": 3.21, "N70": -2.1, "O106": -1.39, "O108": -1.25, "H115": 0.47, "sum over the atoms from the gas": -0.4}, "gap_eV": {"r²SCAN+rVV10": 2.77, "HSE06-D3(BJ)": 3.75}, "dipole_e_Å": 0.4}]}, {"sort": "scission of its O–H bond", "equation": "PhCOOH → C₇H₅O₂* + H*, by O–H scission, opening one of the face's Si–N bonds", "reacting_bonds": {"where_the_path's_search_began": "with the molecule's H brought to an NH bonded to two Si, and its O to a Si atom bonded to four N and one Si, across the bond between those", "bonds_to_form": ["H115–N72", "O108–Si59"], "bonds_to_break": ["O108–H115", "N72–Si59"]}, "outcome": "Two saddles were found on the path.", "doubts": ["Some of these results are doubtful; see the notes after them."], "values": [{"quantity": "barrier, from the bound molecule to the highest saddle", "eV": {"r²SCAN+rVV10": 0.46, "HSE06-D3(BJ)": 0.53, "optB88-vdW": 0.51, "rev-vdW-DF2": 0.47, "ωB97M-V": 0.42}, "agreement": "The slab's 5 methods with dispersion span 0.11 eV, or 24% of r²SCAN+rVV10's value."}, {"quantity": "energy of the highest saddle, from the reactants apart", "eV": {"r²SCAN+rVV10": -0.72, "HSE06-D3(BJ)": -0.71, "optB88-vdW": -0.76, "rev-vdW-DF2": -0.62, "ωB97M-V": -0.72}, "agreement": "The slab's 5 methods with dispersion agree on the sign, and span 0.14 eV, or 19% of r²SCAN+rVV10's value."}, {"quantity": "reaction energy with all the products on the surface, from the reactants apart", "eV": {"r²SCAN+rVV10": -1.4, "HSE06-D3(BJ)": -1.33, "optB88-vdW": -1.47, "rev-vdW-DF2": -1.24, "ωB97M-V": -1.42}, "agreement": "The slab's 5 methods with dispersion agree on the sign, and span 0.23 eV, or 16% of r²SCAN+rVV10's value."}], "notes": ["Where two minima follow each other on the path, the saddle between them wasn't located. They can differ in conformation or in bonding."], "states": [{"state": "saddle 2", "is": "a saddle", "energy_eV": -0.72, "lengths_Å": {"H115–N72": 1.04, "O108–Si59": 2.51, "O108–H115": 2.5, "N72–Si59": 1.87}, "angles_deg": {"O108–H115–N72": 82, "Si59–N72–H115": 106, "H115–O108–Si59": 57, "N72–Si59–O108": 70}, "imaginary_wavenumber_per_cm": 61, "bonded_neighbours_Å": {"Si59": "N55 1.70, N49 1.71, N50 1.76, N72 1.87, Si69 2.54", "N72": "H90 1.02, H115 1.04, Si69 1.80, Si59 1.87", "O108": "C107 1.28", "H115": "N72 1.04"}, "bader_charges_e": {"Si59": 3.18, "N72": -1.73, "O108": -1.29, "H115": 0.49, "sum over the atoms from the gas": -0.36}, "gap_eV": {"r²SCAN+rVV10": 3.34, "HSE06-D3(BJ)": 4.33}, "dipole_e_Å": 0.16}, {"state": "the path's end", "is": "a minimum", "energy_eV": -1.4, "lengths_Å": {"H115–N72": 1.01, "O108–Si59": 1.72, "O108–H115": 2.96, "N72–Si59": 3.36}, "bonded_neighbours_Å": {"Si59": "N55 1.69, N50 1.70, N49 1.71, O108 1.72", "N72": "H115 1.01, H90 1.01, Si69 1.70", "O108": "C107 1.33, Si59 1.72", "H115": "N72 1.01"}, "bader_charges_e": {"Si59": 3.23, "N72": -1.56, "O108": -1.42, "H115": 0.38, "sum over the atoms from the gas": -0.51}, "gap_eV": {"r²SCAN+rVV10": 2.4, "HSE06-D3(BJ)": 3.39}, "dipole_e_Å": 0.54}], "notes_on_the_results": {"doubts": ["N72–Si59 parted between intermediate 3 and the path's end, where no saddle was located, so the saddles given are those of other parts of the step."]}}], "rates": {"about": "Rates are by transition-state theory, from each named method's energies on r²SCAN+rVV10's structures, with a value for each temperature. The spread is the range of the methods' logarithms. rev-vdW-DF2 and optB88-vdW are close kin, so their agreement shows little. Gases are ideal, with their translation, rigid rotation, symmetry number and spin. Calculated vibrations are r²SCAN+rVV10's harmonic ones, of the whole molecule and of the surface's light atoms that it engages. A small imaginary one counts as real, and any under 50 cm⁻¹ is raised to that. Estimated vibrations come from a rule of ours, which turns a gas's rigid motions into soft vibrations and is fitted to calculated ones, so their prefactors are only typical ones. On 919 calculated states, most of them outside that fit, it misses the free energy's thermal part by 12% on average (about 13-fold in a rate at 280 °C), and by far more with bulky ligands, so it's shifted to match a like calculated state where there is one. Every site is taken to cover 0.2 nm², to match the calculated one, to ignore its neighbours and to trap each molecule that strikes it while it's empty. Desorption follows from that by detailed balance. “At once” marks a constant over kT/h, about 10¹³ s⁻¹, where this theory fails and no spread is given. A reaction's rate is how fast an unreacted site is converted for good, if that were its only reaction. A product can fall back until its by-product leaves, or until a further step uses it up, which is assumed to take a second. Only the time that a site spends unreacted is counted, so a rate can exceed that step's. A reaction with no barrier, whose product lies below the bound molecule, is taken straight from the gas, with no wait as that molecule, so its rate is an upper limit. The rate includes the wait for a molecule, so it can't exceed the collisions, and methods that all reach that limit may still differ on the barrier. Tunnelling, other conformers and a weakly bound molecule's free gliding are left out, so the spread isn't the whole error. These are single steps on an ideal face, and not rates of growth.", "celsius": [150, 250, 350, 450], "gas_pressure_Pa": 10, "log10_collisions_with_a_site_per_second": [4.4, 4.3, 4.3, 4.2], "the_whole_molecule": {"vibrations": "calculated", "entropy_of_adsorption_J_per_mol_K_at_250_C_and_1_bar": -195, "desorption": {"log10_prefactor_per_second_at_250_C": 18.3, "arrhenius_activation_energy_eV_at_250_C": {"r²SCAN+rVV10": 1.13, "rev-vdW-DF2": 1.04, "optB88-vdW": 1.22, "HSE06-D3(BJ)": 1.19, "ωB97M-V": 1.09}, "log10_rate_constant_per_second": {"r²SCAN+rVV10": [4.8, 7.4, 9.1, 10.4], "rev-vdW-DF2": [5.8, 8.2, 9.8, 11.0], "optB88-vdW": [3.7, 6.5, 8.4, 9.7], "HSE06-D3(BJ)": [4.1, 6.8, 8.7, 10.0], "ωB97M-V": [5.3, 7.8, 9.5, 10.7], "spread": [2.1, 1.7, 1.4, 1.3]}}, "log10_share_of_sites_taken_if_it_did_not_react": {"r²SCAN+rVV10": [-0.6, -3.1, -4.9, -6.1], "rev-vdW-DF2": [-1.5, -3.9, -5.6, -6.7], "optB88-vdW": [-0.1, -2.2, -4.1, -5.5], "HSE06-D3(BJ)": [-0.2, -2.5, -4.4, -5.7], "ωB97M-V": [-1.0, -3.5, -5.2, -6.4], "spread": [1.4, 1.7, 1.5, 1.2]}}, "reactions": [{"equation": "NH₂* + PhCOOH → C₇H₅O₂* + NH₃", "vibrations": "calculated", "over_its_transition_state_from_the_bound_molecule": {"log10_prefactor_per_second_at_250_C": 12.8, "arrhenius_activation_energy_eV_at_250_C": {"r²SCAN+rVV10": 0.96, "rev-vdW-DF2": 0.94, "optB88-vdW": 0.92, "HSE06-D3(BJ)": 1.0, "ωB97M-V": 0.88}, "log10_rate_constant_per_second": {"r²SCAN+rVV10": [1.3, 3.5, 5.0, 6.1], "rev-vdW-DF2": [1.6, 3.8, 5.2, 6.3], "optB88-vdW": [1.9, 4.0, 5.4, 6.4], "HSE06-D3(BJ)": [0.9, 3.1, 4.7, 5.8], "ωB97M-V": [2.3, 4.3, 5.7, 6.7], "spread": [1.4, 1.2, 1.0, 0.9]}}, "log10_reverse_rate_constant_per_second": {"r²SCAN+rVV10": [-0.1, 2.2, 3.7, 4.8], "rev-vdW-DF2": [0.4, 2.6, 4.0, 5.1], "optB88-vdW": [1.0, 3.0, 4.4, 5.5], "HSE06-D3(BJ)": [0.0, 2.3, 3.8, 4.9], "ωB97M-V": [0.5, 2.7, 4.1, 5.2], "spread": [1.1, 0.8, 0.7, 0.7]}, "desorption_of_its_by_product": {"log10_prefactor_per_second_at_250_C": 15.7, "arrhenius_activation_energy_eV_at_250_C": {"r²SCAN+rVV10": 0.48, "rev-vdW-DF2": 0.43, "optB88-vdW": 0.46, "HSE06-D3(BJ)": 0.47, "ωB97M-V": 0.43}, "log10_rate_constant_per_second": {"r²SCAN+rVV10": [10.0, 11.1, 11.8, 12.3], "rev-vdW-DF2": [10.6, 11.6, 12.3, 12.7], "optB88-vdW": [10.2, 11.3, 12.0, 12.4], "HSE06-D3(BJ)": [10.1, 11.2, 11.9, 12.4], "ωB97M-V": [10.6, 11.6, 12.2, 12.7], "spread": [0.6, 0.5, 0.5, 0.4]}}, "log10_chance_that_a_colliding_molecule_reacts_before_it_leaves": {"r²SCAN+rVV10": [-3.5, -3.9, -4.1, -4.3], "rev-vdW-DF2": [-4.2, -4.5, -4.6, -4.7], "optB88-vdW": [-1.9, -2.6, -3.0, -3.3], "HSE06-D3(BJ)": [-3.3, -3.7, -4.0, -4.2], "ωB97M-V": [-3.0, -3.5, -3.8, -4.0], "spread": [2.3, 1.9, 1.6, 1.4]}, "log10_rate_per_site_per_second_if_it_were_the_only_reaction": {"r²SCAN+rVV10": [0.7, 0.4, 0.1, 0.0], "rev-vdW-DF2": [0.2, -0.1, -0.3, -0.5], "optB88-vdW": [1.8, 1.7, 1.2, 0.9], "HSE06-D3(BJ)": [0.7, 0.6, 0.3, 0.1], "ωB97M-V": [1.3, 0.8, 0.5, 0.2], "spread": [1.6, 1.8, 1.5, 1.4]}}, {"equation": "PhCOOH → C₇H₅O₂* + H*", "note": "No barrier was found on the path to its product. By r²SCAN+rVV10 at 150 °C its product mostly falls back, so its rate rests on the assumed further step, and would be higher if that is quicker.", "vibrations": "calculated", "log10_rate_per_site_per_second_if_it_were_the_only_reaction": {"r²SCAN+rVV10": [1.5, -1.6, -3.6, -5.1], "rev-vdW-DF2": [-0.1, -2.8, -4.6, -6.0], "optB88-vdW": [2.1, -1.1, -3.2, -4.7], "HSE06-D3(BJ)": [1.6, -1.5, -3.5, -5.0], "ωB97M-V": [1.2, -1.8, -3.8, -5.2], "spread": [2.2, 1.7, 1.4, 1.3]}}, {"equation": "PhCOOH → C₇H₅O₂* + H*, by O–H scission, opening one of the face's Si–N bonds", "note": "By r²SCAN+rVV10 at 150 °C its product mostly falls back, so its rate rests on the assumed further step, and would be higher if that is quicker.", "vibrations": "calculated and estimated", "over_its_transition_state_from_the_bound_molecule": {"log10_prefactor_per_second_at_250_C": 12.8, "arrhenius_activation_energy_eV_at_250_C": {"r²SCAN+rVV10": 0.52, "rev-vdW-DF2": 0.53, "optB88-vdW": 0.57, "HSE06-D3(BJ)": 0.59, "ωB97M-V": 0.48}, "log10_rate_constant_per_second": {"r²SCAN+rVV10": [6.6, 7.8, 8.6, 9.2], "rev-vdW-DF2": [6.5, 7.7, 8.5, 9.1], "optB88-vdW": [6.1, 7.3, 8.2, 8.9], "HSE06-D3(BJ)": [5.8, 7.2, 8.1, 8.7], "ωB97M-V": [7.1, 8.2, 9.0, 9.5], "spread": [1.3, 1.0, 0.9, 0.8]}}, "log10_reverse_rate_constant_per_second": {"r²SCAN+rVV10": [4.6, 6.2, 7.3, 8.0], "rev-vdW-DF2": [5.4, 6.8, 7.8, 8.5], "optB88-vdW": [4.2, 5.9, 7.0, 7.9], "HSE06-D3(BJ)": [5.3, 6.8, 7.8, 8.5], "ωB97M-V": [4.4, 6.0, 7.1, 7.9], "spread": [1.2, 0.9, 0.8, 0.6]}, "log10_rate_of_first_reaching_its_product_per_site_per_second": {"r²SCAN+rVV10": [4.4, 4.2, 3.6, 3.0], "rev-vdW-DF2": [4.3, 3.7, 3.0, 2.4], "optB88-vdW": [4.4, 4.3, 3.9, 3.3], "HSE06-D3(BJ)": [4.3, 4.1, 3.6, 3.0], "ωB97M-V": [4.4, 4.2, 3.6, 3.0], "spread": [0.1, 0.6, 0.9, 0.9]}, "log10_rate_per_site_per_second_if_it_were_the_only_reaction": {"r²SCAN+rVV10": [1.5, -1.4, -3.5, -5.0], "rev-vdW-DF2": [-0.3, -3.0, -4.8, -6.1], "optB88-vdW": [1.7, -0.8, -3.0, -4.5], "HSE06-D3(BJ)": [0.3, -2.2, -4.1, -5.5], "ωB97M-V": [1.7, -1.3, -3.4, -4.9], "spread": [2.0, 2.2, 1.8, 1.6]}}]}, "run_times": ["placing of the adsorbate's starts, by geometry alone: 3 s on 4 vCPUs (AMD EPYC).", "relaxations with a learned potential, and not DFT, 2 runs (120 atoms): 4 to 43 s each on one shared H100.", "anneals by molecular dynamics, and relaxations with a learned potential, and not DFT, 4 runs (116 to 120 atoms): 16 to 58 s each on one shared H100.", "search for poses with the learned potential PET-MAD-S 1.6.0 and D3 (120 atoms): 2,041 s on 16 vCPUs (AMD EPYC).", "r²SCAN+rVV10 relaxation, with the learned potential PET-MAD choosing the steps, 14 runs (105 to 120 atoms): 36 to 177 s each on 16 vCPUs (AMD EPYC, Intel Xeon).", "r²SCAN+rVV10 single point, with a search for lower electronic states, 24 runs (105 to 120 atoms): 37 to 225 s each on 16 vCPUs (AMD EPYC, Intel Xeon).", "r²SCAN+rVV10 relaxation of a molecule in the DFT code, with the learned potential PET-MAD choosing the steps, 2 runs (4 to 15 atoms): 28 to 59 s each on 8 vCPUs (AMD EPYC, Intel Xeon).", "r²SCAN+rVV10 single point of a molecule in the DFT code, with a search for lower electronic states, 2 runs (4 to 15 atoms): 60 to 114 s each on 8 vCPUs (Intel Xeon).", "search for the step's paths with the learned potential PET-MAD and D3(BJ), 2 runs (120 atoms): 4,804 to 8,490 s each on 16 vCPUs (AMD EPYC).", "first guesses at the step's saddles with the learned potential PET-MAD and D3(BJ), 2 runs (120 atoms): 459 to 490 s each on 16 vCPUs (AMD EPYC).", "searches for saddles and their ends with a learned potential, and not DFT, 6 runs (120 atoms): 51 to 544 s each on one shared H100.", "turning groups about their bonds, with no energies, 2 runs: 3 s each on 4 vCPUs (AMD EPYC).", "checks of the proposed structures with the learned potential PET-MAD and D3(BJ), 2 runs (120 atoms): 249 to 309 s each on 8 vCPUs (AMD EPYC).", "r²SCAN+rVV10 search for saddles and their ends in the DFT code, with the learned potential PET-MAD choosing the steps, 3 runs (120 atoms): 184 to 1,138 s each on 32 vCPUs (Intel Xeon).", "rev-vdW-DF2 single point of a molecule in the DFT code, with a search for lower electronic states, 2 runs (4 to 15 atoms): 41 to 95 s each on 8 vCPUs (Intel Xeon).", "optB88-vdW single point of a molecule in the DFT code, with a search for lower electronic states, 2 runs (4 to 15 atoms): 40 to 98 s each on 8 vCPUs (Intel Xeon).", "HSE06-D3(BJ) single point of a molecule in the DFT code, with a search for lower electronic states, 2 runs (4 to 15 atoms): 32 to 37 s each on 8 vCPUs (AMD EPYC, Intel Xeon).", "ωB97M-V single point of a molecule in the DFT code, with a search for lower electronic states, 2 runs (4 to 15 atoms): 100 to 119 s each on 8 vCPUs (AMD EPYC, Intel Xeon).", "rev-vdW-DF2 single point, with a search for lower electronic states, 4 runs (105 to 120 atoms): 24 to 37 s each on 16 vCPUs (AMD EPYC).", "optB88-vdW single point, with a search for lower electronic states, 4 runs (105 to 120 atoms): 25 to 101 s each on 16 vCPUs (AMD EPYC, Intel Xeon).", "HSE06-D3(BJ) single point, with a search for lower electronic states (105 atoms): 17 s on one H200.", "ωB97M-V single point, with a search for lower electronic states (105 atoms): 24 s on one H200.", "rev-vdW-DF2 single points on 5 structures in the DFT code, with a search for lower electronic states (120 atoms): 225 s on 16 vCPUs (AMD EPYC).", "optB88-vdW single points on 5 structures in the DFT code, with a search for lower electronic states (120 atoms): 212 s on 16 vCPUs (AMD EPYC).", "HSE06-D3(BJ) single points on 5 structures in the DFT code, with a search for lower electronic states (120 atoms): 1,048 s on 16 vCPUs (Intel Xeon).", "ωB97M-V single points on 5 structures in the DFT code, with a search for lower electronic states (120 atoms): 2,807 s on 16 vCPUs (AMD EPYC).", "r²SCAN+rVV10 search for saddles and their ends in the DFT code, with the learned potential PET-MAD choosing the steps (120 atoms): 2,099 s on 16 vCPUs (Intel Xeon).", "rev-vdW-DF2 single points on 6 structures in the DFT code, with a search for lower electronic states (120 atoms): 358 s on 16 vCPUs (Intel Xeon).", "optB88-vdW single points on 6 structures in the DFT code, with a search for lower electronic states (120 atoms): 256 s on 16 vCPUs (AMD EPYC).", "HSE06-D3(BJ) single points on 6 structures in the DFT code, with a search for lower electronic states (120 atoms): 1,362 s on 16 vCPUs (Intel Xeon).", "ωB97M-V single points on 6 structures in the DFT code, with a search for lower electronic states (120 atoms): 3,242 s on 16 vCPUs (AMD EPYC).", "HSE06-D3(BJ) single point, with a search for lower electronic states, 3 runs (120 atoms): 111 to 500 s each on 16 vCPUs (AMD EPYC, Intel Xeon).", "ωB97M-V single point, with a search for lower electronic states, 3 runs (120 atoms): 492 to 1,264 s each on 16 vCPUs (AMD EPYC, Intel Xeon).", "r²SCAN+rVV10 force constants by finite differences in the DFT code, 18 runs (105 to 120 atoms): 143 to 2,080 s each on 16 vCPUs (AMD EPYC, Intel Xeon).", "r²SCAN+rVV10 force constants by finite differences in the DFT code, 2 runs (4 to 15 atoms): 55 to 1,093 s each on 8 vCPUs (AMD EPYC, Intel Xeon)."]}